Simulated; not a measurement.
{"formula": "La3CoAlS7", "space_group": "P6_3", "property": "surface energy and band edges", "of": {"face": "(1 0 -1 0)", "terminations": ["half a plane of Co, with S at 0.79 Å beneath it as cut", "half a plane of Co, with S at 0.78 Å beneath it as cut"]}, "method": {"name": "r²SCAN on a slab, with HSE06 for the band edges that are marked so", "program": "dft", "known_error": "Magnets with a gap are untested, and on ten faces of other crystals ionisation energies were on average 0.8 eV too low in r²SCAN and 0.4 eV off in HSE06, and up to 1.7 and 1.1 too low."}, "notes": ["The slab was started in the crystal's magnetic order, and no other was tried at the face.", "The band edges are the crystal's own, and leave out the face's states in the gap, which either side may hold.", "The moments are sizes, for each element's outermost atoms, however deep those lie. Each is within a sphere whose radius is about 0.4 of its atom's shortest bond, so a change in that bond at the face changes the value by that alone.", "The cut leaves half of one plane on each side, and a face that ends in a whole plane can have very different values.", "The cut breaks 9.6 Co–S (2.45 to 2.62 Å) and 9.6 La–S (2.90 to 3.07 Å) bonds per nm², for the two new faces together.", "The slab's two sides differ, so its energy and stress are their means, and any pair of numbers is in the order of the terminations.", "The slab's atoms weren't shaken in DFT, so any distortion that orders the orbitals at the face may have been missed. In our tests with a U on six faces whose ions have a choice of orbitals, shaking lowered two surface energies, by 12 and 23%.", "The slab is bare and stoichiometric. A learned potential (PET-OMat) chose its cut and starting positions, from which r²SCAN relaxed it, with its middle held. A reconstruction may have been missed.", "The remaining notes are on the crystal's structure and ground state.", "r²SCAN can choose the wrong magnetic order, or give one to a crystal that really has none."], "caution": "Some of these results are doubtful; see the notes after them.", "values": {"mean_surface_energy_J_per_m2": 0.67, "ionisation_energy_eV": [5.47, 5.46], "electron_affinity_eV": [4.63, 4.63], "ionisation_energy_hse06_eV": [6.1, 6.1], "electron_affinity_hse06_eV": [3.51, 3.51], "filled_surface_states_above_valence_top_eV": 0.32, "mean_tensile_surface_stress_averaged_over_directions_N_per_m": -0.2, "outer_atoms_move_out_from_slab_middle_A": [{"Co": -0.77}, {"Co": -0.77}], "moment_within_spheres_of_topmost_atoms_μB": [{"Co": 2.16}, {"Co": 2.16}], "their_moment_within_spheres_in_the_crystal_μB": [{"Co": 2.43}, {"Co": 2.44}]}, "structure": {"cell": {"a": 10.153, "c": 6.127}, "sites": [["La", "6c", 0.1438, 0.3742, 0], ["Co", "2a", 0, 0, 0.292], ["Al", "2b", "1/3", "2/3", 0.4225], ["S", "2b", "1/3", "2/3", 0.7845], ["S", "6c", 0.0891, 0.2271, 0.5612], ["S", "6c", 0.1003, 0.5792, 0.2786]], "relaxed_in": "r²SCAN", "starting_structure": "a calculated one from the Materials Project", "slab": {"atoms": 144, "thickness_A": 26.4, "surface_cell": {"a": 10.15, "b": 12.26, "gamma": 90.0}}}, "ground_state": {"method": "r²SCAN", "program": "dft", "energy_above_hull_meV_per_atom": 7, "magnetic_order": "antiferromagnetic"}, "notes_on_the_results": {"notes": ["Those differ slightly, which adds to the error of any difference between the runs, and can by itself fail a check.", "Another cut of this face gives 0.77 J/m², as the mean of its two sides.", "The remaining notes are on the crystal's structure and ground state.", "In its magnetic order, a distortion shifts atoms by up to 0.04 Å, which is averaged out in the structure that is given.", "Without a U, the gap in r²SCAN of a compound with moments on an open d shell can be several times too narrow."]}, "run_times": {"this_property": ["The learned potential PET-OMat, first guess at the structure, which DFT may not use (48 atoms): 9 s on 4 vCPUs (Intel Xeon).", "The learned potential PET-OMat, screening and relaxations of candidate slabs, 6 runs: from 8 s (at most 96 atoms) to 7.3 min (at most 200 atoms, 9 faces) on 16 vCPUs, summing to 18 min.", "r²SCAN single point (240 atoms, 4 k-points, spin-polarised, cell with vacuum): 12 min on 32 vCPUs (Intel Xeon).", "r²SCAN single point, 17 runs (spin-polarised): from 32 s (48 atoms, 3×3×3 k-mesh) to 13 min (144 atoms, 9 k-points, cell with vacuum) on 16 vCPUs (AMD EPYC), summing to 93 min.", "r²SCAN single point, out of memory (240 atoms, 16 k-points, spin-polarised, cell with vacuum): 14 s on 16 vCPUs (AMD EPYC).", "r²SCAN relaxation in a fixed cell, 5 runs (spin-polarised, cell with vacuum): from 3.0 min (96 atoms, 16 k-points, 2 steps) to 15 min (96 atoms, 6 k-points, 8 steps) on 16 vCPUs (AMD EPYC), summing to 32 min.", "r²SCAN relaxation in a fixed cell, 2 runs (144 atoms, 6 k-points, spin-polarised, cell with vacuum): 9.3 min (6 steps) and 10 min (8 steps) on 32 vCPUs (AMD EPYC).", "r²SCAN single point with band energies, 5 runs (spin-polarised): from 18 s (48 atoms, 9 k-points, bands at 1 k-point) to 22 min (144 atoms, 9 k-points, bands at 14 k-points, cell with vacuum) on 16 vCPUs (AMD EPYC), summing to 45 min.", "HSE06 single point with band energies (48 atoms, 9 k-points, bands at 1 k-point, spin-polarised): 84 s on 32 vCPUs (AMD EPYC).", "HSE06 single point, 2 runs (96 atoms, 4 k-points, spin-polarised, cell with vacuum): 18 to 24 min each on 32 vCPUs (Intel Xeon).", "HSE06 single point (48 atoms, 4 k-points, spin-polarised, cell with vacuum): 7.0 min on 16 vCPUs (AMD EPYC).", "r²SCAN single point, with its SCF unconverged (96 atoms, 9 k-points, spin-polarised, cell with vacuum): 33 min on 16 vCPUs (AMD EPYC).", "r²SCAN single point, with its SCF unconverged (96 atoms, 36 k-points, spin-polarised, cell with vacuum): 59 min on 32 vCPUs (Intel Xeon).", "r²SCAN single point, 2 runs (96 atoms, spin-polarised, cell with vacuum): 1.7 h (9 k-points) and 2.2 h (36 k-points) on 32 vCPUs.", "Together these used 257 vCPU-hours.", "These runs were for 5 cuts of its faces together."]}}